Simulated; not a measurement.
{"formula": "ZrTa2N", "space_group": "P4/nmm", "property": "phonon-limited electrical resistivity", "method": {"name": "Harmonic phonons and their coupling to the electrons by linear response in r²SCAN, without spin–orbit coupling, and then the Boltzmann equation, whose result our own script scales to the converged plasma energy", "program": "dft", "known_error": "In our tests it gave 0.35 to 1.6 times the measured resistivities of 37 compounds, and typically 0.85 times."}, "notes": ["The mesh of phonons stands for a supercell 11 Å wide. The electrons' smearing of 0.4 eV, with which the phonons were calculated, can hide a weak charge-density wave. For the sums over the Fermi surface, the phonons and their coupling were interpolated onto a much denser mesh.", "The resistivity that is given without an axis is the inverse of the conductivity's mean over directions, the mean free path is a mean too, and the plasma energy a root mean square.", "Spin–orbit coupling is left out, which may matter with Ta.", "In our tests on 20 superconductors, λ in r²SCAN was typically 1.5 times the value inferred from experiment."], "caution": "Some of these results are doubtful; see the notes after them.", "values": {"resistivity_300K_microohm_cm": 33, "resistivity_by_axis_300K_microohm_cm": {"a": 30, "c": 44}, "resistivity_rise_300K_percent_per_K": 0.37, "resistivity_77K_microohm_cm": 5.3, "resistivity_of_8nm_wire_along_best_of_three_axes_300K_microohm_cm": 42, "current_weighted_mean_free_path_300K_nm": 3.7, "drude_lifetime_300K_fs": 6.9, "electronic_thermal_conductivity_by_wiedemann_franz_300K_W_per_m_K": 22, "plasma_energy_eV": 4.6, "plasma_energy_by_axis_eV": {"a": 5.0, "c": 3.9}, "root_mean_square_fermi_speed_1e6_m_per_s": 0.45, "states_of_both_spins_at_fermi_level_per_eV_per_atom": 0.62, "electron_phonon_coupling_lambda": 0.56, "transport_electron_phonon_coupling": 0.64, "phonon_energy_below_which_half_of_the_transport_coupling_lies_meV": 16, "phonon_energy_below_which_half_of_the_resistivity_at_77K_lies_meV": 13}, "structure": {"origin_choice": 2, "cell": {"a": 3.323, "c": 11.156}, "sites": [["Zr", "2c", 0.25, 0.25, 0.0991], ["Ta", "2c", 0.25, 0.25, 0.4263], ["Ta", "2c", 0.25, 0.25, 0.7122], ["N", "2c", 0.25, 0.25, 0.8998]], "relaxed_in": "r²SCAN", "starting_structure": "a calculated one from the Alexandria database"}, "ground_state": {"method": "r²SCAN", "program": "dft", "energy_above_hull_meV_per_atom": 36, "magnetic_order": "none"}, "notes_on_the_results": {"notes": ["In μΩ cm, the resistivity is 1207 times the transport coupling, λ_tr, over the square of the plasma energy in eV, times 0.94 for how fully 300 K excites the phonons, and times 0.99 for the rest: the current favours the states that scatter least, and the bands change within kT of the Fermi level. The rise with temperature and the value at 77 K are by Ziman's formula, which at 77 K lay 10 to 80% above the full Boltzmann equation in our tests.", "The wire is a square one along a, the best of three directions at right angles, whose walls scatter every electron diffusely. Wires in other directions may differ: in our two tests on cubic metals, they gave up to 7% more in NiAl, and about twice as much in ReO₃.", "The mean free path isn't scaled to the converged plasma energy, and its convergence with the mesh for the Fermi surface wasn't checked. With an eighth of the points on the mesh for the Fermi surface, the resistivity comes out 3% lower, and changes by up to 3% along single directions, and the wire's differs by 6%. The full mesh's density of states is within 3% of the converged one. The phonons' own mesh wasn't refined. At q = (0, 0, 0.5), q = (0.5, 0, 0.5) and q = (0.5, 0.5, 0.5) in the reciprocal axes of the cell that is given, where a distortion would double the primitive cell, the phonons are merely interpolated, so an instability there could be missed."]}, "run_times": {"this_property": ["r²SCAN single point, 2 runs (8 atoms): 5 s (72 k-points) and 15 s (726 k-points) on 4 vCPUs (Intel Xeon).", "r²SCAN relaxation (8 atoms, 324 k-points, 4 steps): 15 s on 4 vCPUs (Intel Xeon Platinum 8259CL).", "r²SCAN DFPT electron–phonon coupling with its ground state, Boltzmann resistivity and Eliashberg equations (8 atoms, 432 k-points, 16-point q-mesh, 8,192-point fine k- and q-mesh): 35 min on 60 vCPUs (Intel Xeon).", "Together these used 35 vCPU-hours."]}}